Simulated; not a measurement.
{"series": "Monolayers with Ag on the site of a cation", "what_changes": "the host", "about": "These values are gathered from the members' own records, and the series may have further members that aren't given here. A pair of members is compared in the methods that have both. The methods disagree on it if two put it in opposite orders, each by more than any stated margin, and it's otherwise too close to tell if one is within that margin. Signs are counted likewise. A percentage is null where the mean size is within the margin. Agreement between methods doesn't show that they're right.", "quantities": [{"quantity": "the neutral defect's formation energy, with every element from its own phase, in eV", "methods_and_checks": ["Plane-wave DFT, of single defects or pairs in free-standing monolayers, in cells of 72 to 252 sites at Γ, with no spin–orbit coupling. Each charge's lowest shape and spin was searched for, and charged cells are corrected to a lone defect. HSE06, r²SCAN+rVV10 and rev-vdW-DF2 are relaxed on their own lattices. The screened hybrid, whose exact exchange follows the sheet's screening, is a single point on HSE06's structure. X_Y is X on a site of Y, v a vacancy, ad an adatom and i an interstitial. The levels missed their lab check, by about 15% of the gap against 12 that were measured on substrates, and ordered those no better than chance. HSE06's type of doping was right in 24 of 26 cases. No formation energy was checked against a measurement."], "members": [{"member": "Ag_Mo in MoS₂", "HSE06": 7.56, "r²SCAN+rVV10": 6.97, "rev-vdW-DF2": 6.77}, {"member": "Ag_W in WS₂", "HSE06": 7.11, "r²SCAN+rVV10": 6.57, "rev-vdW-DF2": 6.39}, {"member": "Ag_W in WSe₂", "note": "At the charge 0, r²SCAN+rVV10 has another shape or spin than HSE06, and rev-vdW-DF2 starts from that.", "HSE06": 5.81, "r²SCAN+rVV10": 5.36, "rev-vdW-DF2": 5.26}, {"member": "Ag_Mo in MoSe₂", "HSE06": 5.99, "r²SCAN+rVV10": 5.6, "rev-vdW-DF2": 5.59}, {"member": "Ag_Mo in MoTe₂", "HSE06": 3.95, "r²SCAN+rVV10": 3.7, "rev-vdW-DF2": 3.79}, {"member": "Ag_B in h-BN", "note": "The defect bends or strains the whole cell, so its energies depend on the cell's size, and a substrate would change them.", "HSE06": 9.6, "r²SCAN+rVV10": 9.39, "rev-vdW-DF2": 9.07}, {"member": "Ag_In in InSe", "HSE06": 1.69, "r²SCAN+rVV10": 2.06, "rev-vdW-DF2": 1.71}, {"member": "Ag_Hf in HfS₂", "HSE06": 7.76, "r²SCAN+rVV10": 7.35, "rev-vdW-DF2": 6.72}, {"member": "Ag_Pt in PtSe₂", "note": "Its reservoir is a metal that HSE06 suits poorly.", "HSE06": 3.04, "r²SCAN+rVV10": 2.41, "rev-vdW-DF2": 2.19}, {"member": "Ag_Pt in PtS₂", "note": "Its reservoir is a metal that HSE06 suits poorly.", "HSE06": 3.52, "r²SCAN+rVV10": 2.8, "rev-vdW-DF2": 2.57}, {"member": "Ag_Sn in SnS₂", "HSE06": 3.3, "r²SCAN+rVV10": 2.96, "rev-vdW-DF2": 2.56}, {"member": "Ag_Sn in SnSe₂", "HSE06": 2.5, "r²SCAN+rVV10": 2.26, "rev-vdW-DF2": 1.91}, {"member": "Ag_Pd in PdSe₂", "note": "Its reservoir is a metal that HSE06 suits poorly.", "HSE06": 1.6, "r²SCAN+rVV10": 1.22, "rev-vdW-DF2": 1.15}, {"member": "Ag_Ga in GaSe", "note": "At the charge 0, r²SCAN+rVV10 has another shape or spin than HSE06, and rev-vdW-DF2 starts from that.", "HSE06": 2.14, "r²SCAN+rVV10": 2.29, "rev-vdW-DF2": 2.02}, {"member": "Ag_Ga in GaS", "note": "At the charge 0, r²SCAN+rVV10 has another shape or spin than HSE06, and rev-vdW-DF2 starts from that.", "HSE06": 2.37, "r²SCAN+rVV10": 2.54, "rev-vdW-DF2": 2.27}, {"member": "Ag_Ga in GaTe", "HSE06": 1.74, "r²SCAN+rVV10": 1.78, "rev-vdW-DF2": 1.55}, {"member": "Ag_Sn in SnO", "HSE06": 2.74, "r²SCAN+rVV10": 3.06, "rev-vdW-DF2": 3.16}, {"member": "Ag_Sn in SnS", "note": "In rev-vdW-DF2 a carrier spreads over the cell, unlike in HSE06.", "HSE06": 1.33, "r²SCAN+rVV10": 1.49, "rev-vdW-DF2": 1.53}, {"member": "Ag_Sn in SnSe", "note": "A carrier spreads over the cell, so this value depends on the cell's size. In r²SCAN+rVV10 it moves by +0.29 eV from Γ to the zone's boundary.", "HSE06": 0.95, "r²SCAN+rVV10": 1.08, "rev-vdW-DF2": 1.09}, {"member": "Ag_Ge in GeS", "HSE06": 1.08, "r²SCAN+rVV10": 1.15, "rev-vdW-DF2": 1.14}, {"member": "Ag_Ge in GeSe", "note": "A carrier spreads over the cell, so this value depends on the cell's size. In r²SCAN+rVV10 it moves by +0.18 eV from Γ to the zone's boundary.", "HSE06": 0.62, "r²SCAN+rVV10": 0.69, "rev-vdW-DF2": 0.68}, {"member": "Ag_Pd in PdS₂", "note": "Its reservoir is a metal that HSE06 suits poorly.", "HSE06": 1.78, "r²SCAN+rVV10": 1.37, "rev-vdW-DF2": 1.31}], "agreement": {"margin": 0.1, "all methods": {"on_each_member's_sign": {"agree": 22, "disagree": 0}, "on_each_pair's_order": {"agree": 213, "disagree": 9, "too_close_to_tell": 9}}, "r²SCAN+rVV10 against HSE06": {"on_each_member's_sign": {"agree": 22, "disagree": 0}, "on_each_pair's_order": {"agree": 216, "disagree": 7, "too_close_to_tell": 8}, "mean_difference": -0.185, "mean_absolute_difference_as_percent_of_the_mean_size": 9.0, "mean_absolute_difference_in_changes_between_members_as_percent_of_their_mean_size": 13.4}, "rev-vdW-DF2 against HSE06": {"on_each_member's_sign": {"agree": 22, "disagree": 0}, "on_each_pair's_order": {"agree": 213, "disagree": 7, "too_close_to_tell": 11}, "mean_difference": -0.352, "mean_absolute_difference_as_percent_of_the_mean_size": 12.2, "mean_absolute_difference_in_changes_between_members_as_percent_of_their_mean_size": 16.9}}}, {"quantity": "the (+1/0) level, in eV above the middle of each method's own gap", "methods_and_checks": ["Plane-wave DFT, of single defects or pairs in free-standing monolayers, in cells of 72 to 252 sites at Γ, with no spin–orbit coupling. Each charge's lowest shape and spin was searched for, and charged cells are corrected to a lone defect. HSE06, r²SCAN+rVV10 and rev-vdW-DF2 are relaxed on their own lattices. The screened hybrid, whose exact exchange follows the sheet's screening, is a single point on HSE06's structure. X_Y is X on a site of Y, v a vacancy, ad an adatom and i an interstitial. The levels missed their lab check, by about 15% of the gap against 12 that were measured on substrates, and ordered those no better than chance. HSE06's type of doping was right in 24 of 26 cases. No formation energy was checked against a measurement."], "members": [{"member": "Ag_Mo in MoS₂", "note": "HSE06's gap is 2.22 eV.", "HSE06": -0.62, "screened hybrid": -0.59, "r²SCAN+rVV10": -0.6, "rev-vdW-DF2": -0.57}, {"member": "Ag_W in WS₂", "note": "HSE06's gap is 2.36 eV.", "HSE06": -0.72, "screened hybrid": -0.7, "r²SCAN+rVV10": -0.68, "rev-vdW-DF2": -0.68}, {"member": "Ag_W in WSe₂", "note": "HSE06's gap is 2.08 eV. At the charge 0, r²SCAN+rVV10 has another shape or spin than HSE06, and rev-vdW-DF2 starts from that.", "HSE06": -0.77, "screened hybrid": -0.74, "r²SCAN+rVV10": -0.68, "rev-vdW-DF2": -0.63}, {"member": "Ag_Mo in MoSe₂", "note": "HSE06's gap is 1.98 eV.", "HSE06": -0.7, "screened hybrid": -0.68, "r²SCAN+rVV10": -0.66, "rev-vdW-DF2": -0.6}, {"member": "Ag_Mo in MoTe₂", "note": "HSE06's gap is 1.57 eV.", "HSE06": -0.51, "screened hybrid": -0.5, "r²SCAN+rVV10": -0.46, "rev-vdW-DF2": -0.38}, {"member": "Ag_B in h-BN", "note": "HSE06's gap is 5.67 eV. At the charge +1 the carrier is lower when spread over the cell in r²SCAN+rVV10, where a higher state that holds it is counted.", "HSE06": -3.18, "screened hybrid": -2.96, "r²SCAN+rVV10": -3.28}, {"member": "Ag_In in InSe", "note": "HSE06's gap is 2.27 eV. In HSE06 and the screened hybrid the perfect sheet's own level for trapped holes is deeper than this one or within 0.2 eV of it, so in this step the defect holds them little better, if at all.", "HSE06": -1.29, "screened hybrid": -1.3, "r²SCAN+rVV10": -1.21, "rev-vdW-DF2": -0.93}, {"member": "Ag_Hf in HfS₂", "note": "HSE06's gap is 2.18 eV. At the charge +1 the same atoms were 0.7 eV lower as another defect, in HSE06, which isn't counted.", "HSE06": -1.03, "screened hybrid": -1.05, "r²SCAN+rVV10": -0.97, "rev-vdW-DF2": -0.85}, {"member": "Ag_Pt in PtSe₂", "note": "HSE06's gap is 1.98 eV.", "HSE06": -0.91, "screened hybrid": -0.81, "r²SCAN+rVV10": -0.78, "rev-vdW-DF2": -0.66}, {"member": "Ag_Pt in PtS₂", "note": "HSE06's gap is 2.69 eV.", "HSE06": -1.01, "screened hybrid": -0.94, "r²SCAN+rVV10": -0.87, "rev-vdW-DF2": -0.75}, {"member": "Ag_Sn in SnS₂", "note": "HSE06's gap is 2.52 eV. At the charge +1, r²SCAN+rVV10 has another shape or spin than HSE06, and rev-vdW-DF2 starts from that. At the charge +1 the same atoms were 0.2 eV lower as another defect, in HSE06, which isn't counted.", "HSE06": -0.33, "screened hybrid": -0.56, "r²SCAN+rVV10": -0.69, "rev-vdW-DF2": -0.5}, {"member": "Ag_Sn in SnSe₂", "note": "HSE06's gap is 1.52 eV. At the charge +1, r²SCAN+rVV10 has another shape or spin than HSE06, and rev-vdW-DF2 starts from that.", "HSE06": -0.12, "screened hybrid": -0.37, "r²SCAN+rVV10": -0.41, "rev-vdW-DF2": -0.26}, {"member": "Ag_Pd in PdSe₂", "note": "HSE06's gap is 2.21 eV.", "HSE06": -0.77, "screened hybrid": -0.71, "r²SCAN+rVV10": -0.65, "rev-vdW-DF2": -0.56}, {"member": "Ag_Ga in GaSe", "note": "HSE06's gap is 2.85 eV. In HSE06 and the screened hybrid the perfect sheet's own level for trapped holes is deeper than this one or within 0.2 eV of it, so in this step the defect holds them little better, if at all. At the charge +1, r²SCAN+rVV10 has another shape or spin than HSE06, and rev-vdW-DF2 starts from that. At the charge 0, r²SCAN+rVV10 has another shape or spin than HSE06, and rev-vdW-DF2 starts from that.", "HSE06": -1.62, "screened hybrid": -1.62, "r²SCAN+rVV10": -1.61, "rev-vdW-DF2": -1.25}, {"member": "Ag_Ga in GaS", "note": "HSE06's gap is 3.24 eV. In HSE06 and the screened hybrid the perfect sheet's own level for trapped holes is deeper than this one or within 0.2 eV of it, so in this step the defect holds them little better, if at all. At the charge +1, r²SCAN+rVV10 has another shape or spin than HSE06, and rev-vdW-DF2 starts from that. At the charge 0, r²SCAN+rVV10 has another shape or spin than HSE06, and rev-vdW-DF2 starts from that. In HSE06 the charge +1 is never the lowest (negative U).", "HSE06": -1.86, "screened hybrid": -1.87, "r²SCAN+rVV10": -1.74}, {"member": "Ag_Ga in GaTe", "note": "HSE06's gap is 2.17 eV. In HSE06 and the screened hybrid the perfect sheet's own level for trapped holes is deeper than this one or within 0.2 eV of it, so in this step the defect holds them little better, if at all.", "HSE06": -1.37, "screened hybrid": -1.35, "r²SCAN+rVV10": -1.23, "rev-vdW-DF2": -1.03}, {"member": "Ag_Sn in SnO", "note": "HSE06's gap is 3.99 eV. In the screened hybrid the perfect sheet's own level for trapped holes is deeper than this one or within 0.2 eV of it, so in this step the defect holds them little better, if at all.", "HSE06": -1.62, "screened hybrid": -1.88, "r²SCAN+rVV10": -1.71, "rev-vdW-DF2": -1.64}, {"member": "Ag_Sn in SnS", "note": "HSE06's gap is 2.23 eV. In rev-vdW-DF2 a carrier spreads over the cell, unlike in HSE06. At the charge +1, r²SCAN+rVV10 has another shape or spin than HSE06, and rev-vdW-DF2 starts from that. In HSE06 the charge 0 is never the lowest (negative U).", "HSE06": -0.4, "screened hybrid": -0.54, "r²SCAN+rVV10": -0.64, "rev-vdW-DF2": -0.7}, {"member": "Ag_Sn in SnSe", "note": "HSE06's gap is 1.60 eV. A carrier spreads over the cell at one of the two charges, so this value depends on the cell's size. In r²SCAN+rVV10 it moves by +0.28 eV from Γ to the zone's boundary. At the charge +1, r²SCAN+rVV10 has another shape or spin than HSE06, and rev-vdW-DF2 starts from that.", "HSE06": -0.64, "screened hybrid": -0.71, "r²SCAN+rVV10": -0.85}, {"member": "Ag_Ge in GeS", "note": "HSE06's gap is 2.46 eV. The defect overlaps its images, so this value depends on the cell's size. In r²SCAN+rVV10 it moves by -0.25 eV from Γ to the zone's boundary. At the charge +1, r²SCAN+rVV10 has another shape or spin than HSE06, and rev-vdW-DF2 starts from that.", "HSE06": -1.08, "screened hybrid": -1.18, "r²SCAN+rVV10": -1.23, "rev-vdW-DF2": -1.01}, {"member": "Ag_Ge in GeSe", "note": "HSE06's gap is 1.91 eV. A carrier spreads over the cell at one of the two charges, so this value depends on the cell's size. In r²SCAN+rVV10 it moves by +0.20 eV from Γ to the zone's boundary. At the charge +1 the carrier is lower when spread over the cell in r²SCAN+rVV10, where a higher state that holds it is counted.", "HSE06": -1.0, "screened hybrid": -1.0, "r²SCAN+rVV10": -1.08, "rev-vdW-DF2": -1.25}, {"member": "Ag_Pd in PdS₂", "note": "HSE06's gap is 2.19 eV.", "HSE06": -0.91, "screened hybrid": -0.82, "r²SCAN+rVV10": -0.76, "rev-vdW-DF2": -0.69}], "agreement": {"margin": 0.1, "all methods": {"on_each_member's_sign": {"agree": 22, "disagree": 0}, "on_each_pair's_order": {"agree": 164, "disagree": 9, "too_close_to_tell": 58}}, "screened hybrid against HSE06": {"on_each_member's_sign": {"agree": 22, "disagree": 0}, "on_each_pair's_order": {"agree": 194, "disagree": 0, "too_close_to_tell": 37}, "mean_difference": -0.0191, "mean_absolute_difference_as_percent_of_the_mean_size": 7.8, "mean_absolute_difference_in_changes_between_members_as_percent_of_their_mean_size": 18.9}, "r²SCAN+rVV10 against HSE06": {"on_each_member's_sign": {"agree": 22, "disagree": 0}, "on_each_pair's_order": {"agree": 176, "disagree": 4, "too_close_to_tell": 51}, "mean_difference": -0.015, "mean_absolute_difference_as_percent_of_the_mean_size": 12.1, "mean_absolute_difference_in_changes_between_members_as_percent_of_their_mean_size": 25.4}, "rev-vdW-DF2 against HSE06": {"on_each_member's_sign": {"agree": 19, "disagree": 0}, "on_each_pair's_order": {"agree": 119, "disagree": 6, "too_close_to_tell": 46}, "mean_difference": 0.0968, "mean_absolute_difference_as_percent_of_the_mean_size": 21.5, "mean_absolute_difference_in_changes_between_members_as_percent_of_their_mean_size": 48.8}}}, {"quantity": "the (0/-1) level, in eV above the middle of each method's own gap", "methods_and_checks": ["Plane-wave DFT, of single defects or pairs in free-standing monolayers, in cells of 72 to 252 sites at Γ, with no spin–orbit coupling. Each charge's lowest shape and spin was searched for, and charged cells are corrected to a lone defect. HSE06, r²SCAN+rVV10 and rev-vdW-DF2 are relaxed on their own lattices. The screened hybrid, whose exact exchange follows the sheet's screening, is a single point on HSE06's structure. X_Y is X on a site of Y, v a vacancy, ad an adatom and i an interstitial. The levels missed their lab check, by about 15% of the gap against 12 that were measured on substrates, and ordered those no better than chance. HSE06's type of doping was right in 24 of 26 cases. No formation energy was checked against a measurement."], "members": [{"member": "Ag_Mo in MoS₂", "note": "HSE06's gap is 2.22 eV.", "HSE06": 0.37, "screened hybrid": 0.36, "r²SCAN+rVV10": 0.37, "rev-vdW-DF2": 0.52}, {"member": "Ag_W in WS₂", "note": "HSE06's gap is 2.36 eV. At the charge -1, r²SCAN+rVV10 has another shape or spin than HSE06, and rev-vdW-DF2 starts from that.", "HSE06": 0.35, "screened hybrid": 0.36, "r²SCAN+rVV10": 0.34, "rev-vdW-DF2": 0.25}, {"member": "Ag_W in WSe₂", "note": "HSE06's gap is 2.08 eV. At the charge 0, r²SCAN+rVV10 has another shape or spin than HSE06, and rev-vdW-DF2 starts from that.", "HSE06": 0.17, "screened hybrid": 0.19, "r²SCAN+rVV10": 0.17}, {"member": "Ag_Mo in MoSe₂", "note": "HSE06's gap is 1.98 eV.", "HSE06": 0.35, "screened hybrid": 0.36, "r²SCAN+rVV10": 0.32, "rev-vdW-DF2": 0.26}, {"member": "Ag_Mo in MoTe₂", "note": "HSE06's gap is 1.57 eV.", "HSE06": 0.16, "screened hybrid": 0.28, "r²SCAN+rVV10": 0.27, "rev-vdW-DF2": 0.22}, {"member": "Ag_B in h-BN", "note": "HSE06's gap is 5.67 eV.", "HSE06": 0.38, "screened hybrid": 0.64, "r²SCAN+rVV10": 0.2, "rev-vdW-DF2": 0.26}, {"member": "Ag_In in InSe", "note": "HSE06's gap is 2.27 eV.", "HSE06": 0.57, "screened hybrid": 0.43, "r²SCAN+rVV10": 0.33, "rev-vdW-DF2": 0.49}, {"member": "Ag_Hf in HfS₂", "note": "HSE06's gap is 2.18 eV.", "HSE06": -0.59, "screened hybrid": -0.59, "r²SCAN+rVV10": -0.48, "rev-vdW-DF2": -0.45}, {"member": "Ag_Pt in PtSe₂", "note": "HSE06's gap is 1.98 eV. At the charge -1, r²SCAN+rVV10 has another shape or spin than HSE06, and rev-vdW-DF2 starts from that.", "HSE06": 0.12, "screened hybrid": 0.24, "r²SCAN+rVV10": 0.25, "rev-vdW-DF2": 0.34}, {"member": "Ag_Pt in PtS₂", "note": "HSE06's gap is 2.69 eV. At the charge -1, r²SCAN+rVV10 has another shape or spin than HSE06, and rev-vdW-DF2 starts from that.", "HSE06": 0.23, "screened hybrid": 0.32, "r²SCAN+rVV10": 0.35, "rev-vdW-DF2": 0.44}, {"member": "Ag_Sn in SnS₂", "note": "HSE06's gap is 2.52 eV.", "HSE06": 0.12, "screened hybrid": 0.15, "r²SCAN+rVV10": 0.29, "rev-vdW-DF2": 0.37}, {"member": "Ag_Sn in SnSe₂", "note": "HSE06's gap is 1.52 eV.", "HSE06": 0.23, "screened hybrid": 0.27, "r²SCAN+rVV10": 0.37, "rev-vdW-DF2": 0.41}, {"member": "Ag_Pd in PdSe₂", "note": "HSE06's gap is 2.21 eV.", "HSE06": 0.61, "screened hybrid": 0.67, "r²SCAN+rVV10": 0.67, "rev-vdW-DF2": 0.66}, {"member": "Ag_Ga in GaSe", "note": "HSE06's gap is 2.85 eV. At the charge 0, r²SCAN+rVV10 has another shape or spin than HSE06, and rev-vdW-DF2 starts from that.", "HSE06": 0.04, "screened hybrid": -0.17, "r²SCAN+rVV10": -0.13, "rev-vdW-DF2": 0.16}, {"member": "Ag_Ga in GaS", "note": "HSE06's gap is 3.24 eV. At the charge 0, r²SCAN+rVV10 has another shape or spin than HSE06, and rev-vdW-DF2 starts from that.", "HSE06": 0.1, "screened hybrid": -0.06, "r²SCAN+rVV10": -0.08, "rev-vdW-DF2": 0.03}, {"member": "Ag_Ga in GaTe", "note": "HSE06's gap is 2.17 eV.", "HSE06": 0.01, "screened hybrid": 0.01, "r²SCAN+rVV10": 0.05, "rev-vdW-DF2": 0.17}, {"member": "Ag_Sn in SnO", "note": "HSE06's gap is 3.99 eV. At the charge -1, r²SCAN+rVV10 has another shape or spin than HSE06, and rev-vdW-DF2 starts from that.", "HSE06": -0.98, "screened hybrid": -1.01, "r²SCAN+rVV10": -0.98, "rev-vdW-DF2": -0.98}, {"member": "Ag_Sn in SnS", "note": "HSE06's gap is 2.23 eV. In rev-vdW-DF2 a carrier spreads over the cell, unlike in HSE06. In HSE06 the charge 0 is never the lowest (negative U).", "HSE06": -0.6, "screened hybrid": -0.64, "r²SCAN+rVV10": -0.58, "rev-vdW-DF2": -0.46}, {"member": "Ag_Sn in SnSe", "note": "HSE06's gap is 1.60 eV. A carrier spreads over the cell, so this is a shallow, band-like level whose depth is mostly set by the cell's size, above all in the screened hybrid. In r²SCAN+rVV10 it moves by -0.30 eV from Γ to the zone's boundary.", "HSE06": -0.53, "screened hybrid": -0.6, "r²SCAN+rVV10": -0.45, "rev-vdW-DF2": -0.31}, {"member": "Ag_Ge in GeS", "note": "HSE06's gap is 2.46 eV.", "HSE06": -0.58, "screened hybrid": -0.6, "r²SCAN+rVV10": -0.5, "rev-vdW-DF2": -0.32}, {"member": "Ag_Ge in GeSe", "note": "HSE06's gap is 1.91 eV. A carrier spreads over the cell, so this is a shallow, band-like level whose depth is mostly set by the cell's size, above all in the screened hybrid. In r²SCAN+rVV10 it moves by -0.20 eV from Γ to the zone's boundary.", "HSE06": -0.5, "screened hybrid": -0.56, "r²SCAN+rVV10": -0.39, "rev-vdW-DF2": -0.26}, {"member": "Ag_Pd in PdS₂", "note": "HSE06's gap is 2.19 eV.", "HSE06": 0.66, "screened hybrid": 0.72, "r²SCAN+rVV10": 0.68, "rev-vdW-DF2": 0.65}]}]}